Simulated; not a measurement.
{"formula": "CuAlGeSe4", "space_group": "I-4", "property": "electronic permittivity and Born charges", "method": {"name": "HSE06 perturbation theory, with the ions held, on the structure from r²SCAN", "program": "dft", "known_error": "In our tests of HSE06 on 19 crystals without moments, the electronic permittivity was typically 2% from the measured one, and at worst 35% too low."}, "notes": ["The indices and the reflectance, at normal incidence, hold well below the gap and above the vibrations, and the polarisability is by Clausius and Mossotti's relation. A single permittivity is a mean over directions, and the single index and the reflectance follow from the mean electronic permittivity. The principal indices are listed lowest first, and the birefringence is their spread.", "Tensors have x along a and y in the plane of a and b, and a Born tensor is that of the atom at its site's listed position, with a row for each direction of the field.", "The structure's stability wasn't tested in HSE06.", "The remaining notes are on the crystal's structure and ground state.", "r²SCAN puts Cu's and Ag's filled d levels too high, so such a compound's gap is typically 0.6 to 1.1 eV too narrow, and can close."], "caution": "Some of these results are doubtful; see the notes after them.", "structure": {"cell": {"a": 5.526, "c": 10.735}, "sites": [["Cu", "2a", 0, 0, 0], ["Al", "2c", 0, 0.5, 0.25], ["Ge", "2b", 0, 0, 0.5], ["Se", "8g", 0.2359, 0.2582, 0.6312]], "relaxed_in": "r²SCAN", "starting_structure": "a calculated one from the Materials Project"}, "values": {"electronic_permittivity": 7.2, "refractive_index": 2.68, "principal_refractive_indices": [2.67, 2.69, 2.69], "birefringence": 0.021, "reflectance_below_the_gap": 0.209, "electronic_polarisability_Å3_per_formula_unit": 26.4, "electronic_permittivity_tensor": [[7.24, 0, 0], [0, 7.24, 0], [0, 0, 7.13]], "born_charges_e": [{"site": "Cu", "mean": 0.81, "tensor": [[0.86, -0.03, 0], [0.03, 0.86, 0], [0, 0, 0.7]]}, {"site": "Al", "mean": 2.59, "tensor": [[2.33, -0.63, 0], [0.63, 2.33, 0], [0, 0, 3.12]]}, {"site": "Ge", "mean": 2.73, "tensor": [[2.74, 0.47, 0], [-0.47, 2.74, 0], [0, 0, 2.7]]}, {"site": "Se", "mean": -1.53, "tensor": [[-1.78, -0.14, -0.61], [-0.24, -1.18, 0.1], [-0.52, 0.37, -1.63]]}]}, "ground_state": {"method": "r²SCAN", "program": "dft", "energy_above_hull_meV_per_atom": 0, "magnetic_order": "none"}, "notes_on_the_results": {"notes": ["Where the gap without exact exchange is narrow or closed, as it is here, HSE06's electronic permittivity can be far off."]}, "run_times": {"this_property": ["HSE06 single point (7 atoms, 4×4×4 k-mesh): 13 s on 16 vCPUs (AMD EPYC).", "HSE06 DFPT permittivity and Born charges with their ground state (7 atoms, 4×4×4 k-mesh, further k-points of its own for the field's response): 97 s on 16 vCPUs (AMD EPYC).", "Together these used 29 vCPU-minutes."]}}